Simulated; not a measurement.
{"material": "amorphous C₃₈Si₃₂H₃₀ at 2.002 g/cm³", "nominal_atomic_percent": {"C": 38.0, "H": 30.0, "Si": 32.0}, "how_its_cells_were_made": "Learned potentials (NEPs) cooled 6 melts of about 127 atoms (starting temperature 3400 to 3900 K) at 7.3 to 140 K/ps, at the stated density. Of several coolings of each, the amorphous one of lowest energy was annealed by the learned potential PET-MAD. The amorphous ones were 6 from the NEP fitted to PBEsol. VASP, in r²SCAN+rVV10 without spin, then relaxed each glass's atoms at 0 K. Springs hindered gas molecules from forming while it was hot. The density is an input. So fast a quench leaves far more dangling bonds than a real film has, and the composition may really crystallise or unmix.", "cell": "Number 5 of 6. One cell's values scatter about the glass's.", "atoms_in_the_cell": {"C": 49, "H": 38, "Si": 41}, "structure": {"method": "A learned potential's quench, last relaxed in r²SCAN+rVV10 by our DFT code.", "cubic_cell_side_angstrom": 11.383, "positions_angstrom": {"C": [[5.08, 4.66, 7.18], [7.09, 10.62, 1.01], [4.02, 10.03, 1.64], [2.06, 6.04, 8.49], [7.4, 1.81, 10.74], [2.41, 9.29, 4.34], [1.74, 11.28, 11.31], [1.54, 0.05, 6.09], [0.66, 10.97, 2.81], [3.88, 9.85, 7.01], [2.35, 0.85, 8.96], [5.19, 8.76, 3.93], [4.34, 0.52, 4.22], [8.88, 2.06, 4.83], [1.13, 8.49, 1.48], [8.31, 8.71, 3.31], [10.19, 9.68, 0.65], [7.82, 4.2, 8.69], [7.12, 10.9, 5.17], [7.39, 4.91, 4.27], [9.88, 6.63, 1.62], [8.63, 5.68, 4.57], [10.86, 8.2, 4.08], [4.78, 7.43, 8.31], [10.96, 7.74, 10.11], [6.81, 1.84, 2.83], [10.07, 10.44, 5.97], [10.35, 3.21, 9.77], [5.04, 2.27, 8.84], [2.68, 5.79, 5.82], [10.92, 5.28, 7.07], [8.6, 3.87, 7.37], [11.23, 1.86, 7.32], [2.95, 2.54, 6.39], [8.47, 0.85, 7.82], [0.97, 8.24, 7.09], [11.06, 10.43, 8.89], [4.78, 1.38, 0.55], [10.44, 1.81, 4.53], [4.82, 10.51, 9.95], [4.35, 11.35, 6.95], [4.53, 3.77, 4.2], [6.17, 2.29, 6.09], [5.47, 4.33, 10.53], [4.07, 2.24, 1.63], [2.38, 8.97, 9.6], [8.1, 10.05, 9.79], [9.25, 11.16, 3.08], [10.88, 1.79, 10.12]], "H": [[1.91, 2.83, 11.05], [1.82, 5.16, 9.09], [7.16, 8.22, 5.65], [4.57, 9.21, 6.44], [1.73, 3.76, 4.2], [2.59, 8.79, 10.67], [3.65, 9.03, 1.39], [2.06, 7.98, 1.26], [10.45, 5.69, 1.68], [8.37, 4.28, 0.02], [10.65, 5.83, 8.0], [7.96, 5.28, 8.93], [5.24, 8.15, 3.02], [5.72, 7.58, 7.77], [9.04, 3.59, 2.48], [8.47, 6.57, 7.06], [4.51, 4.53, 3.4], [10.32, 6.88, 9.86], [11.02, 2.74, 4.61], [4.03, 3.3, 1.36], [9.69, 8.38, 7.68], [10.43, 1.42, 11.06], [4.41, 4.61, 10.62], [5.12, 9.93, 1.62], [7.83, 9.54, 7.24], [2.86, 6.43, 4.95], [6.2, 8.37, 10.99], [3.02, 1.94, 1.76], [6.09, 4.96, 11.16], [10.84, 4.0, 10.35], [6.81, 5.35, 3.44], [1.66, 0.03, 2.94], [4.75, 8.11, 4.7], [10.77, 1.77, 1.74], [7.92, 9.65, 8.78], [5.03, 6.86, 9.22], [11.19, 7.95, 5.09], [8.98, 6.4, 1.03]], "Si": [[7.83, 0.51, 9.49], [4.62, 2.82, 7.18], [3.16, 0.81, 5.63], [10.94, 7.91, 0.68], [1.41, 1.54, 10.47], [1.67, 1.5, 7.39], [6.69, 0.99, 1.08], [4.28, 0.57, 8.72], [4.03, 9.12, 8.76], [2.15, 9.56, 6.15], [0.64, 10.3, 1.08], [3.74, 6.03, 7.46], [9.71, 9.7, 4.23], [5.63, 0.49, 5.65], [11.16, 0.65, 5.82], [8.34, 10.77, 6.6], [6.52, 9.83, 10.84], [9.97, 9.5, 10.18], [7.9, 0.68, 3.93], [3.9, 10.1, 3.54], [10.46, 3.53, 7.82], [1.51, 10.61, 9.56], [9.38, 7.16, 3.4], [5.92, 4.1, 5.43], [8.63, 10.02, 1.79], [3.77, 11.16, 0.17], [5.53, 2.42, 10.57], [8.05, 3.18, 3.52], [10.43, 0.78, 8.59], [4.92, 2.08, 3.29], [6.92, 9.1, 4.47], [5.97, 4.09, 8.73], [10.81, 9.3, 7.32], [0.96, 9.03, 3.29], [8.49, 3.35, 10.25], [10.7, 0.85, 2.92], [8.03, 2.3, 6.56], [2.87, 3.97, 5.15], [1.24, 7.69, 8.98], [1.15, 6.26, 6.84], [9.14, 5.41, 6.37]]}}, "density": {"method": "It's an input.", "g_per_cm3": 2.0}, "pressure": {"method": "The static pressure at that density, in r²SCAN+rVV10 by our DFT code.", "known_error": "It was within 1.5 GPa of VASP's in 19 films. It depends on the quench, and isn't a prediction of a deposited film's stress.", "gpa": -4.5}, "thermal_conductivity": {"method": "Calculated by the harmonic theory of Allen and Feldman, in r²SCAN+rVV10 without spin, by our plane-wave PAW DFT code. That relaxed the cell's atoms again at its volume, to 0.003 eV/Å, and found its force constants by perturbation theory, at 500 eV and the k-point (¼, ¼, ¼). They were interpolated to 4×4×4 wavevectors. The long-ranged forces of the Born charges are left out in this cell, where the filled and empty levels at that k-point, which may be a defect's, lie within 0.5 eV, and the levels there are smeared by 0.05 eV. A mode's diffusivity sums its couplings to the others by the heat flux, and we gave that sum's delta function a Gaussian's standard deviation of 1.7 meV, which is four spacings of the lower half of the modes. The modes have Bose–Einstein statistics, and the structure is frozen at every temperature. Anharmonicity, the long free paths of sound waves, any electrons' heat and a film's interfaces are left out.", "known_error": "It failed its check, and can read far too low. For 17 films of silicon nitride, silicon and carbon at room temperature, it gave a median 0.7 of the measured value, and 0.4 to 1.0 for eight in ten. It told them apart no better than one constant does. Hydrogenated silicon came out at a third of the measured value, and a bulk diamond-like carbon at under a tenth. Three carbon films read 0.8 to 1.5 at room temperature, and 0.4 to 0.9 at 100 K.", "cautions": ["Some of these results are doubtful; see the notes after them."], "at_300_k_w_per_m_k": 0.74, "along_x_y_and_z_at_300_k_w_per_m_k": [0.915, 0.535, 0.769], "by_temperature_w_per_m_k": {"100 K": 0.324, "150 K": 0.484, "200 K": 0.599, "250 K": 0.68, "300 K": 0.74, "400 K": 0.815, "500 K": 0.859, "600 K": 0.886}, "notes_on_the_results": {"cautions": ["In this cell, halving or doubling the Gaussian changes the value at 100 K by 19%."]}}, "run_times": ["r²SCAN+rVV10 relaxation, perturbation theory and Allen–Feldman sums in our DFT code (128 atoms): 1,098 s on 16 vCPUs (AMD EPYC)."]}